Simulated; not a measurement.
{"formula": "RbKSr2Bi2", "space_group": "P4mm", "property": "effective masses", "method": {"name": "r²SCAN+rVV10 without spin–orbit coupling or phonons, as the bare bands' conductivity masses, averaged over each edge's carriers at 300 K", "program": "The DFT code and BoltzTraP2 26.3.1"}, "notes": ["A carrier's mass is the harmonic mean over directions.", "The distance to the next band is the least at one k-point, among the states within 0.1 eV of the edge.", "Spin–orbit coupling on its heavy atoms can change the masses markedly.", "The remaining notes are on the crystal's structure and ground state.", "Without spin–orbit coupling, the gap in r²SCAN+rVV10 of a compound of Pb, Bi or Po can be far wider than the real one, as it is in PbTe and Bi₂Te₃.", "With spin–orbit coupling a gap in r²SCAN+rVV10 is usually too narrow, so it needn't be nearer the real one than the gap without."], "caution": "Some of these results are doubtful; see the notes after them.", "structure": {"cell": {"a": 5.665, "c": 8.601}, "sites": [["Rb", "1a", 0, 0, 0], ["K", "1b", 0.5, 0.5, 0.257], ["Sr", "2c", 0.5, 0, 0.6306], ["Bi", "1a", 0, 0, 0.4213], ["Bi", "1b", 0.5, 0.5, 0.8425]], "relaxed_in": "r²SCAN+rVV10", "starting_structure": "a calculated one from the Open Quantum Materials Database"}, "values": {"electron_mass_mₑ": 0.2, "electron_masses_by_direction_mₑ": {"in the ab plane": 0.18, "along c": 0.26}, "electron_density_of_states_mass_mₑ": 0.19, "effective_density_of_conduction_states_at_300_K_per_cm3": 2.2e+18, "conduction_bottom_at": "Γ", "distance_to_the_next_conduction_band_eV": 1.25, "hole_mass_mₑ": 4.1, "hole_masses_by_direction_mₑ": {"in the ab plane": 3.5, "along c": 5.8}, "hole_density_of_states_mass_mₑ": 4.1, "effective_density_of_valence_states_at_300_K_per_cm3": 2.1e+20, "valence_top_at": "M", "distance_to_the_next_valence_band_eV": 0.0}, "ground_state": {"method": "r²SCAN+rVV10", "program": "dft", "energy_above_hull_meV_per_atom": 44, "magnetic_order": "none"}, "notes_on_the_results": {"notes": ["With spin–orbit coupling the valence top is at Γ, so the holes' masses may differ from these."], "on_the_method": {"known_error": "We have no test on bands as narrow as its holes', whose masses depend strongly on the functional, and whose real carriers often hop as small polarons."}}, "run_times": {"this_property": ["r²SCAN+rVV10 single point with band energies, 2 runs (6 atoms, 36 k-points): 10 s (bands at 30 k-points) and 23 s (bands at 51 k-points) on 4 vCPUs (Intel Xeon).", "r²SCAN+rVV10 single point with band energies, 4 runs (6 atoms, 36 k-points): from 10 s (bands at 193 k-points) to 23 s (bands at 320 k-points) on 16 vCPUs (Intel Xeon), summing to 57 s.", "BoltzTraP2, band interpolation and Boltzmann transport (6 atoms, 5 bands, 402 irreducible k-points): 10 s on 4 vCPUs (Intel Xeon).", "Together these used 18 vCPU-minutes."]}}